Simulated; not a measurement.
{"material": "amorphous SiO₂/largely crystalline HfO₂ with an oxide layer of 75% Po and 25% Lu", "family": "dipole layers between amorphous silica and largely crystalline hafnia", "design": {"dopant": "Lu", "codopant": "Po", "share": 75}, "added_cations_1e14_per_cm2": {"Lu": 1.81, "Po": 5.44}, "method": "Learned potentials made this structure. NEP89 quenched the two films, and PET-MAD relaxed them, and then, with every mass set to 25 u, melted the middle of the stack at 5000 K, held it at 3200 K for 4.5 ps, cooled it to 1400 K in 9 ps and then to 100 K, and relaxed it. r²SCAN at 500 eV (PAW, Γ point, dipole correction) then relaxed it for up to 12 steps, towards 0.12 eV/Å. Atoms tagged 0 stayed where the potentials put them, and those tagged 2 moved as one body. The undoped stacks' and crystalline oxides' values were calculated beforehand in the DFT code, with the same PAW files. A threshold shift is the vacuum step of a blank, which is the same stack with a layer of HfO₂, less this stack's.", "check_against_measurements": "This method missed its check: for six elements, differences between mean shifts were 0.32 V off, where 0.25 was allowed and predicting no change gives 0.44. That supports a large change's direction, and not its size. The other quantities are unchecked. No measured shift was compared for Lu. No measured shift was compared for Po.", "limits": "There is no silicon channel, gate metal or fixed charge, and the layer was put at the interface by hand. The potentials have no explicit long-range electrostatics. PET-MAD's energies favour large dipoles more than r²SCAN's do, so it probably exaggerates differences between layers. The slab's free faces can set its gap. The melt's height is fixed by an assumed volume for each oxide, which the added thickness mostly repeats.", "note": "This is one small glass. Its step scatters from glass to glass by 0.6 to 1.2 V, depending on the layer, so only the mean of many is a prediction. A state's shares are as the DFT code divides it among the atoms, and another division would give other shares.", "zero_of_the_shifts": "The blank only adds HfO₂ to HfO₂, which should shift nothing, yet its vacuum step lies 0.26 ± 0.05 V from that of the stack with no layer, for an unknown cause. So the zero of these shifts is unsure by about that much, and those from the blank were mostly more negative than the measured ones.", "threshold_shift_of_all_cells_V": {"mean": -0.796, "standard_error": 0.071, "cells": 125, "mean_from_the_stack_with_no_layer": -0.527}, "r2SCAN": {"vacuum_step_hafnia_less_silica_eV": -1.507, "slab_gap_eV": 2.966, "highest_filled_state_shares": {"O": 0.81, "Si": 0.0, "Hf": 0.04, "Lu": 0.01, "Po": 0.15}, "lowest_empty_state_shares": {"O": 0.45, "Si": 0.01, "Hf": 0.04, "Lu": 0.0, "Po": 0.5}, "threshold_shift_V": -0.421, "largest_force_left_eV_per_angstrom": 2.118, "dopants": {"Lu": {"effective_coordination_number": 6.06, "oxygen_bond_angstrom": 2.214, "share_of_its_oxygens_on_Si": 0.17, "share_of_its_oxygens_on_Hf": 0.83}, "Po": {"effective_coordination_number": 4.55, "oxygen_bond_angstrom": 2.138, "share_of_its_oxygens_on_Si": 0.22, "share_of_its_oxygens_on_Hf": 0.74}}, "Si_O_Si_bridges": 43, "oxygens_on_one_Si": 10, "O_O_bonds": 0}, "structure_from_the_learned_potentials": {"cell_angstrom": [10.5, 10.5, 30.0], "elements": "O O O O Si O O Si Si Si O O Si O O O O Si Si O O O O O Si Si O Si O O O O O Si Si Si O Si Si Si Si O O O O O O Si O O O O O O O O O O Si Si Si O O Si O O Si O O O Si O O O O O Hf O O Hf O O O O Hf O O O O O O O Hf O Hf O Hf O O Hf O O Hf Hf Hf Hf O Hf Hf O O Hf O O Hf O O O O O O Hf Hf O Hf O O O O O Hf Hf Hf O O Hf O Hf O O Hf O O O O O Lu O Po O Po Po O Po O O O Lu Po Po O O O O O O O", "tags": "10110100000110001001000101100101011111111000110110010101111011101001000121111222212212211111221112221112111221121212212121112112121222221221122211111111111111111111111", "positions_angstrom": [[3.296, 7.168, 9.765], [8.428, 9.501, 7.555], [1.121, 2.833, 9.806], [2.234, 8.065, 14.546], [6.46, 1.243, 6.078], [7.539, 0.744, 10.335], [7.334, 5.438, 5.795], [0.918, 10.482, 6.593], [5.293, 10.36, 8.323], [8.407, 6.592, 6.254], [3.147, 2.494, 6.162], [0.683, 4.118, 12.317], [6.759, 9.859, 10.625], [2.041, 4.934, 6.132], [6.105, 4.55, 8.045], [6.341, 0.931, 7.671], [5.324, 10.217, 9.935], [0.314, 2.493, 8.405], [7.405, 8.448, 8.25], [3.74, 0.991, 11.678], [0.814, 1.424, 7.315], [8.409, 8.034, 5.423], [5.873, 8.886, 7.862], [4.92, 5.182, 10.286], [0.693, 5.272, 6.999], [2.274, 0.3, 11.566], [5.584, 2.686, 12.314], [3.574, 0.929, 6.207], [9.287, 2.164, 8.798], [4.998, 2.663, 9.801], [3.861, 0.274, 7.682], [2.046, 10.423, 10.002], [2.281, 0.068, 5.695], [0.81, 9.544, 9.421], [9.182, 7.238, 13.721], [0.584, 4.625, 13.87], [6.526, 7.139, 16.814], [1.72, 6.737, 9.616], [9.05, 1.204, 10.087], [6.438, 7.89, 12.571], [1.258, 8.973, 13.698], [7.872, 6.982, 7.746], [10.147, 10.115, 5.644], [5.003, 0.852, 5.408], [5.561, 9.459, 17.461], [1.57, 5.415, 10.495], [0.218, 3.897, 7.664], [4.33, 2.444, 11.285], [2.133, 9.435, 12.385], [9.927, 5.966, 6.228], [1.153, 6.205, 8.227], [0.814, 8.037, 10.005], [7.592, 0.254, 5.418], [6.138, 0.402, 14.972], [3.555, 4.084, 8.172], [5.53, 7.88, 13.924], [7.965, 2.851, 13.8], [5.607, 7.394, 11.271], [1.587, 3.894, 10.992], [6.264, 4.364, 6.413], [4.271, 6.538, 10.929], [10.01, 10.402, 9.968], [9.841, 5.726, 13.943], [4.898, 4.13, 9.086], [0.765, 10.37, 14.431], [6.743, 2.852, 5.964], [3.355, 4.049, 6.546], [3.089, 3.465, 11.436], [0.94, 9.397, 7.797], [4.732, 4.597, 5.858], [8.635, 9.6, 5.946], [7.539, 8.663, 9.841], [4.483, 9.43, 22.776], [8.314, 2.725, 18.857], [1.462, 3.569, 16.499], [3.153, 7.616, 21.008], [9.663, 4.216, 19.183], [7.252, 0.684, 24.536], [1.954, 9.429, 22.57], [0.712, 2.431, 24.158], [7.251, 7.686, 24.548], [6.025, 7.781, 19.976], [7.251, 4.179, 24.542], [4.808, 4.185, 24.584], [2.015, 9.324, 20.461], [4.808, 7.679, 24.587], [4.487, 2.433, 22.771], [0.758, 7.802, 20.091], [7.883, 7.095, 12.682], [3.728, 6.705, 16.381], [0.21, 3.107, 14.497], [0.195, 5.526, 17.79], [5.956, 2.431, 24.165], [9.73, 9.43, 22.779], [4.375, 4.064, 19.266], [8.497, 7.955, 15.013], [7.072, 2.513, 20.415], [4.809, 0.683, 24.587], [7.202, 5.939, 22.587], [5.955, 9.43, 24.168], [3.286, 9.251, 18.894], [0.637, 0.4, 20.128], [1.738, 2.423, 20.482], [0.706, 5.931, 24.161], [1.891, 1.9, 17.21], [2.228, 5.312, 16.941], [3.563, 1.262, 16.25], [3.368, 7.681, 23.056], [5.951, 5.932, 24.168], [3.121, 4.057, 20.912], [5.875, 4.254, 20.745], [8.615, 7.683, 23.069], [6.174, 3.038, 16.23], [7.201, 9.432, 22.583], [6.952, 5.996, 20.434], [4.485, 5.933, 22.768], [10.064, 4.185, 24.589], [8.308, 0.726, 20.901], [2.005, 7.684, 24.534], [8.319, 7.57, 21.048], [9.731, 5.934, 22.775], [5.784, 5.054, 16.454], [7.405, 9.257, 20.409], [2.998, 0.734, 20.947], [3.371, 4.182, 23.053], [5.608, 5.566, 18.611], [0.426, 2.58, 18.815], [1.958, 2.434, 22.57], [8.325, 5.825, 18.965], [2.005, 4.178, 24.527], [1.727, 6.159, 20.485], [3.373, 0.681, 23.053], [8.619, 4.183, 23.068], [10.064, 0.682, 24.587], [9.734, 2.435, 22.775], [0.71, 9.429, 24.16], [8.536, 9.304, 18.736], [8.622, 0.682, 23.065], [2.005, 0.679, 24.524], [9.187, 2.187, 11.418], [3.652, 6.596, 14.281], [1.955, 5.938, 22.574], [10.062, 7.679, 24.592], [7.207, 2.437, 22.581], [3.946, 4.21, 17.176], [10.395, 8.187, 13.171], [6.518, 8.944, 15.594], [1.897, 5.297, 14.595], [4.636, 0.426, 18.607], [1.174, 1.382, 12.122], [8.705, 6.673, 17.105], [10.166, 1.406, 13.535], [0.523, 0.441, 17.194], [9.634, 0.653, 18.723], [7.929, 5.014, 16.348], [6.759, 9.47, 12.187], [5.938, 0.204, 20.128], [4.658, 7.556, 18.291], [7.498, 3.471, 12.066], [5.02, 2.037, 14.979], [3.507, 6.333, 12.304], [8.416, 4.186, 20.924], [2.855, 5.854, 18.847], [5.591, 2.484, 19.018], [5.062, 5.184, 14.624], [0.623, 4.391, 20.546], [2.928, 2.441, 18.868]]}, "structure_after_r2SCAN": {"cell_angstrom": [10.5, 10.5, 30.0], "elements": "O O O O Si O O Si Si Si O O Si O O O O Si Si O O O O O Si Si O Si O O O O O Si Si Si O Si Si Si Si O O O O O O Si O O O O O O O O O O Si Si Si O O Si O O Si O O O Si O O O O O Hf O O Hf O O O O Hf O O O O O O O Hf O Hf O Hf O O Hf O O Hf Hf Hf Hf O Hf Hf O O Hf O O Hf O O O O O O Hf Hf O Hf O O O O O Hf Hf Hf O O Hf O Hf O O Hf O O O O O Lu O Po O Po Po O Po O O O Lu Po Po O O O O O O O", "tags": "10110100000110001001000101100101011111111000110110010101111011101001000121111222212212211111221112221112111221121212212121112112121222221221122211111111111111111111111", "positions_angstrom": [[3.226, 7.274, 9.748], [8.428, 9.501, 7.555], [1.278, 2.74, 9.694], [2.215, 7.641, 14.378], [6.46, 1.243, 6.078], [7.543, 0.738, 10.41], [7.334, 5.438, 5.795], [0.918, 10.482, 6.593], [5.293, 10.36, 8.323], [8.407, 6.592, 6.254], [3.147, 2.494, 6.162], [0.664, 3.847, 11.983], [6.699, 9.886, 10.655], [2.041, 4.934, 6.132], [6.105, 4.55, 8.045], [6.341, 0.931, 7.671], [5.292, 10.248, 9.923], [0.314, 2.493, 8.405], [7.405, 8.448, 8.25], [3.808, 0.948, 11.666], [0.814, 1.424, 7.315], [8.409, 8.034, 5.423], [5.873, 8.886, 7.862], [4.862, 5.262, 10.202], [0.693, 5.272, 6.999], [2.399, 0.167, 11.527], [5.695, 2.515, 12.416], [3.574, 0.929, 6.207], [9.287, 2.164, 8.798], [5.106, 2.702, 9.857], [3.861, 0.274, 7.682], [2.102, 10.324, 9.974], [2.281, 0.068, 5.695], [0.779, 9.547, 9.422], [9.139, 7.346, 13.508], [0.311, 4.617, 13.358], [6.47, 5.796, 16.445], [1.676, 6.767, 9.609], [9.045, 1.262, 10.165], [6.25, 7.945, 12.596], [1.41, 8.705, 13.546], [7.872, 6.982, 7.746], [10.147, 10.115, 5.644], [5.003, 0.852, 5.408], [5.222, 7.876, 17.664], [1.623, 5.399, 10.444], [0.218, 3.897, 7.664], [4.478, 2.396, 11.342], [2.324, 9.249, 12.292], [9.927, 5.966, 6.228], [1.153, 6.205, 8.227], [0.698, 8.023, 10.0], [7.592, 0.254, 5.418], [6.296, -0.602, 15.506], [3.555, 4.084, 8.172], [5.405, 7.567, 13.96], [7.959, 1.317, 13.817], [5.438, 7.44, 11.294], [1.755, 3.835, 10.799], [6.264, 4.364, 6.413], [4.164, 6.553, 10.882], [10.038, 10.466, 9.984], [9.846, 5.886, 13.249], [4.898, 4.13, 9.086], [1.195, 10.097, 14.372], [6.743, 2.852, 5.964], [3.355, 4.049, 6.546], [3.213, 3.424, 11.388], [0.94, 9.397, 7.797], [4.732, 4.597, 5.858], [8.635, 9.6, 5.946], [7.489, 8.687, 9.862], [4.146, 7.896, 21.864], [7.898, 1.131, 18.001], [1.116, 1.977, 15.235], [2.719, 6.074, 20.009], [9.206, 2.645, 18.3], [6.914, -0.851, 23.624], [1.616, 7.894, 21.658], [0.374, 0.896, 23.246], [6.914, 6.152, 23.636], [5.524, 6.195, 19.562], [6.914, 2.645, 23.63], [4.471, 2.65, 23.672], [1.356, 7.773, 19.596], [4.471, 6.144, 23.675], [4.15, 0.898, 21.859], [0.224, 6.195, 19.228], [7.796, 7.436, 12.594], [3.484, 5.419, 16.036], [-0.649, 3.434, 13.966], [-0.157, 3.887, 16.941], [5.619, 0.896, 23.253], [9.393, 7.895, 21.867], [3.988, 2.593, 18.402], [8.602, 7.364, 15.051], [6.628, 0.93, 19.556], [4.472, -0.852, 23.675], [6.865, 4.405, 21.675], [5.618, 7.896, 23.256], [2.55, 7.843, 18.062], [0.196, -0.996, 19.474], [1.284, 0.914, 19.625], [0.369, 4.396, 23.249], [1.514, 0.278, 16.355], [1.868, 3.777, 16.117], [3.466, -0.146, 15.899], [3.031, 6.146, 22.144], [5.614, 4.397, 23.256], [2.744, 2.566, 20.048], [5.501, 2.698, 19.825], [8.278, 6.148, 22.157], [6.016, 2.175, 15.89], [6.864, 7.898, 21.671], [6.57, 4.486, 19.566], [4.148, 4.398, 21.856], [9.726, 2.65, 23.677], [8.026, -0.88, 19.964], [1.668, 6.149, 23.622], [7.961, 6.114, 20.072], [9.394, 4.4, 21.863], [5.438, 4.121, 15.804], [6.858, 7.76, 19.525], [2.689, -0.746, 20.068], [3.034, 2.647, 22.141], [5.077, 4.213, 17.913], [-0.018, 1.052, 17.811], [1.621, 0.899, 21.658], [7.831, 4.146, 17.893], [1.668, 2.643, 23.615], [1.239, 4.562, 19.645], [3.036, -0.854, 22.141], [8.282, 2.648, 22.156], [9.727, -0.852, 23.675], [9.397, 0.9, 21.863], [0.373, 7.894, 23.248], [8.054, 7.83, 17.824], [8.284, -0.852, 22.153], [1.667, -0.856, 23.612], [9.186, 2.158, 11.555], [3.69, 6.218, 14.145], [1.618, 4.403, 21.662], [9.725, 6.144, 23.68], [6.87, 0.902, 21.669], [3.594, 2.813, 16.195], [10.32, 8.382, 13.104], [6.542, 7.907, 15.986], [1.606, 4.824, 14.297], [4.051, -0.96, 18.226], [1.265, 1.207, 12.089], [8.488, 5.326, 16.311], [10.374, 1.406, 13.617], [0.288, -1.296, 16.711], [9.252, -0.824, 17.969], [7.528, 4.11, 14.905], [6.42, 9.545, 12.226], [5.535, -0.98, 19.724], [3.847, 6.108, 18.159], [7.653, 3.099, 13.0], [5.045, 0.761, 14.889], [3.328, 6.214, 12.178], [8.061, 2.694, 20.031], [2.365, 4.211, 18.045], [5.11, 0.915, 18.116], [4.986, 4.685, 14.027], [0.216, 2.765, 19.658], [2.468, 1.049, 18.028]]}, "run_times": ["melt and quench of 2 cells with the learned potential PET-MAD, 64 runs (167 atoms): 2,198 to 5,566 s each on 4 vCPUs (AMD EPYC, Intel Xeon).", "r²SCAN relaxation, 126 runs (167 atoms): 464 to 2,508 s each on 16 vCPUs (AMD EPYC, Intel Xeon).", "HSE06 single point, 4 runs (167 atoms): 649 to 1,400 s each on 16 vCPUs (AMD EPYC, Intel Xeon)."]}